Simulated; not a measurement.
{"film": "amorphous Ga–Zn oxide (Ga:Zn = 5:1)", "defect": "an oxygen vacancy", "method": "Plane-wave PAW DFT in VASP 6.6.1, with the potentials In_d, Ga_d_GW, Zn, O and H, at 450 eV, in a periodic amorphous cell of about 72 metal atoms, made self-consistent at the one k-point (¼, ¼, ¼). Each run begins with a rough one in PBEsol, which in a charged cell gives a BRMIX warning, as it starts from neutral atoms. Every run is a single point at a structure that r²SCAN relaxed in our DFT code, in a cell that a learned potential had quenched. A defect's structure is a minimum from a search about one site. It needn't be the lowest there, nor its charge the stable one. The cell has one defect for about 100 O, and a uniform background cancels any charge. Its O are matched to the perfect film's by the least movement, which also names any vacant site, and a distance from the defect is from the nearest of that site and its H. r²SCAN and LAK are meta-GGAs, and HSE06 is a screened hybrid. A shift is a core electron's binding energy, as XPS sees it, less its element's mean in the perfect cell. An initial-state shift has no hole, and is that of the depth of r²SCAN's 1s level, for the metals too. A shift with the hole comes from the cost in total energy of taking an electron from one atom's O 1s, In 3d, Ga 2p or Zn 2p shell and out of the cell, while the valence electrons relax, without spin, and the atoms and the other core electrons are held. That cost less the 1s level's depth is set against its mean over eight O, or two atoms of that metal, drawn at random from the perfect cell, and the difference is added to the initial-state shift. A defect's cell is aligned with the perfect one on the levels of the half of the atoms that lie furthest from the defect. The atoms described are any hydroxyl's O, the nearest metal to any H on metal and, where electrons are trapped, the nearby metal or pair of metals whose spheres gain most s electrons in r²SCAN. Beside an H, those must also match the metals that hold the electrons in our DFT code. If that leaves no O or no metal, the most changed one is added, which is that within 4 Å whose 1s level the defect moves most, up or down. In, Ga and Zn count as bonded to O within 2.65, 2.35 and 2.5 Å, and to H within 2.45, 2.2 and 2.25, and H to O within 1.3.", "film's_making": "The film is modelled by 8 cubic, periodic and stoichiometric cells of 174 atoms, with no surface and no hydrogen of their own. A learned potential cooled each from a melt, at 10 K/ps from 1,900 to 700 K, at no pressure. r²SCAN relaxed the cells to zero pressure, though a cube keeps a shear stress of about 1 GPa, and aged them: it put a vacancy (neutral, and +2) or a proton at each O, or a hydride beside each metal atom, relaxed, undid that and relaxed again, and kept any form that was over 0.04 eV lower with no O–O or metal–metal bond. A wider search can still find lower ones. A sputtered or ALD film isn't made so, and its structure may differ.", "known_errors": "An initial-state shift can have the wrong sign beside a defect: in our first 450 or so defects, r²SCAN's hole added 0.4 to 1.0 eV at a hydroxyl, and took 0.3 to 1.0 eV from a metal with trapped electrons, 0.2 ± 0.1 from a hydride's metal and 0.1 ± 0.2 from an O beside a vacancy. Beside a charged defect that was alone, with no free carriers, the shifts would be roughly 0.2 eV higher for each positive charge and lower for each negative one, which can be 100% of them, and that isn't added. The few drawn atoms leave the zero of the shifts with a hole unsure by about 0.04 eV, or 8% of a shift of 0.5 eV. In five defects' cells, a cutoff of 600 eV or four k-points moved r²SCAN's shifts by at most 0.01 eV, or 2% of their mean size. Between gases, such shifts were within about 5% of those of PySCF with all electrons, though each metal had only two or three gases. No larger cell was tried, and no second code has repeated a film.", "lab_check": "Against hydroxyls' measured O 1s shifts in eight crystalline hydroxides and oxyhydroxides, r²SCAN's were 14% (0.16 eV) off on average, mostly too small, which passes our bar of 25%. LAK's and HSE06's were 12% off. In amorphous InGaZnO₄, ZnGa₂O₄ and ZnAl₂O₄, seven separations of O 1s from a metal's line, less the same in that metal's own oxide, were 92% (0.23 eV) off in r²SCAN, which misses that bar, though the sources themselves scatter by 0.1 to 0.3 eV. The shifts of metal–metal bonds in GaSe and InSe had the right sign and were 33% too small, but are too few for a test. No shift at a vacancy or a hydride was checked.", "series": "XPS shifts: oxygen vacancies in amorphous Ga–Zn oxide (Ga:Zn = 5:1)", "cell": {"name": "cell 7, site 93", "atoms_with_no_defect": "Ga60 Zn12 O102", "side_Å": 12.86, "film's_density_g/cm³": 5.2}, "charge": "+2", "metals_about_the_vacant_site_in_the_perfect_film": "Ga3", "atoms_within_4_Å_of_the_defect_or_described_below,_by_their_numbers_in_this_cell,_xyz_in_Å": "the vacant site: 0.00 0.00 0.00; O 143: -0.64 -0.55 -1.60; O 156: 1.63 0.94 -0.69; Ga 21: 0.07 1.44 -1.60; O 128: -2.15 -0.19 0.90; O 92: 0.11 2.10 1.12; Ga 1: -1.06 0.98 1.93; Ga 46: -2.28 -0.06 -0.93; Ga 11: 0.15 -2.16 -1.27; Ga 54: 1.92 1.70 1.01; O 82: -1.78 1.68 -1.29; O 119: 0.02 -2.81 0.38; Ga 3: 2.66 -0.25 -1.55; O 122: -0.28 -0.03 3.25; O 91: 1.86 -1.86 -1.97; O 101: 2.48 0.38 2.15; O 141: 0.60 1.05 -3.37; O 95: 0.45 3.32 -1.72; Ga 55: -3.09 -1.57 1.74; Ga 36: 1.48 -3.37 1.24", "about_this_form": ["The film doesn't go back once this defect is undone, so its changes include a lasting rearrangement."], "atoms": [{"line": "O 1s of atom 119", "is": "the most changed O within 4 Å", "neighbours_(and_how_many_O_each_metal_has)": "Ga at 1.77 Å (4 O), Ga at 1.78 Å (4 O)", "from_the_defect_Å": 2.84, "in_the_perfect_film": "Ga at 1.82 Å (4 O), Ga at 1.85 Å (4 O), Zn at 2.08 Å (4 O)", "moved_from_there_Å": 0.54, "initial-state_shift_in_r²SCAN_eV": -0.61, "of_which_the_change_from_the_perfect_film_eV": -1.15, "shift_with_the_hole_eV": {"r²SCAN": -0.61, "LAK": -0.57, "HSE06": -0.6}}, {"line": "Ga 2p of atom 46", "is": "the most changed metal within 4 Å", "neighbours": "O at 1.83, 1.84, 1.84 and 1.87 Å; nearest metal Ga at 2.86 Å", "from_the_defect_Å": 2.46, "in_the_perfect_film": "O at 1.78, 1.84, 1.87 and 1.89 Å; nearest metal Ga at 3.04 Å", "moved_from_there_Å": 0.29, "initial-state_shift_in_r²SCAN_eV": 0.52, "of_which_the_change_from_the_perfect_film_eV": 0.7, "shift_with_the_hole_eV": {"r²SCAN": 0.61, "LAK": 0.55, "HSE06": 0.65}}], "other_atoms_within_4_Å": {"columns": "the atom (and its neighbours), its distance from the defect in Å, its initial-state shift in r²SCAN, and the change in that from the perfect film, in eV", "rows": ["O 143 (Ga3) 1.81 -0.15 -0.64", "O 156 (Ga3) 2.00 0.24 0.57", "Ga 21 (5 O, was 6 O) 2.15 -0.15 0.19", "O 128 (Ga3) 2.34 0.82 0.55", "O 92 (Ga2Zn, was Ga3Zn) 2.38 -0.10 0.00", "Ga 1 (4 O, was 5 O) 2.41 0.16 0.04", "Ga 11 (4 O) 2.51 -0.30 -0.39", "Ga 54 (4 O) 2.76 -0.05 -0.02", "O 82 (Ga3) 2.77 0.24 0.30", "Ga 3 (4 O) 3.09 0.39 0.23", "O 122 (Ga2Zn) 3.27 0.14 -0.12", "O 91 (Ga3) 3.28 0.55 -0.19", "O 101 (Ga3) 3.30 -0.20 -0.16", "O 141 (Ga2Zn) 3.58 -0.25 0.07", "O 95 (Ga3Zn) 3.76 -0.36 -0.03", "Ga 55 (4 O) 3.87 -0.17 -0.02", "Ga 36 (4 O) 3.88 -0.30 -0.67"]}, "initial-state_shifts_in_r²SCAN_of_the_cell's_101_O": {"mean_change_from_the_perfect_film_of_the_11_within_4_Å_eV": -0.07, "greatest_eV": {"here": 1.17, "at_the_same_sites_in_the_perfect_film": 0.88}, "number_over_+0.8_eV": {"here": 7, "at_the_same_sites_in_the_perfect_film": 3}}, "rough_addition_to_the_shifts_beside_the_defect_if_it_were_alone,_with_no_background_or_free_carriers,_as_a_point_charge_in_the_film's_calculated_static_permittivity_eV": 0.47, "mean_seconds_for_one_hole_on_16_vCPUs,_with_the_last_two_starting_from_r²SCAN's_orbitals": {"the start in PBEsol": 294, "r²SCAN": 334, "LAK": 345, "HSE06": 3369}, "run_times": ["r²SCAN ground state, with core levels and field gradients, in VASP, 2 runs (173 to 174 atoms): 583 to 826 s each on 16 vCPUs (AMD EPYC).", "single points with a core hole in r²SCAN, then LAK, then HSE06, in VASP, 2 runs (173 atoms): 3,879 to 4,812 s each on 16 vCPUs (Intel Xeon).", "LAK ground state, with core levels and field gradients, in VASP (173 atoms): 544 s on 16 vCPUs (Intel Xeon).", "HSE06 ground state, with core levels and field gradients, in VASP (173 atoms): 3,501 s on 16 vCPUs (Intel Xeon)."]}